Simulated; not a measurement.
{"formula": "Sc4Ni2Al", "space_group": "P6_3/mmc", "property": "relaxed structure and formation energy", "method": {"name": "r²SCAN", "program": "dft", "known_error": "On alloys and other crystals with few anions or none in our tests, it missed measured formation enthalpies by 0.05 eV per atom and volumes by 1.5% on average. Its competing phases and elements may have used any of our builds. Put on one zero, their energies agreed within 0.13 meV per atom in nine of ten, but about one magnetic run in fifty ended in another state."}, "notes": ["A learned potential took the relaxation's first steps, and DFT finished it. No distortion of lower symmetry was looked for, except any that an order of spins or orbitals brings, so the crystal may be unstable against one.", "The hull is built from a list of measured and predicted phases of these elements, in the same method. Most of those were relaxed by a learned potential and then loosely by DFT, which in a few left the potential's cell as it was.", "In our tests the cohesive energies of 22 transition metals missed by 0.4 eV per atom on average, and a compound carries its elements' errors in proportion.", "The states at the Fermi level are averaged over about 0.1 eV.", "A label such as Sc1 counts that element's sites, in the structure's order.", "The formation energy is relative to hcp Sc (ferromagnetic in r²SCAN, unlike the real metal; the moments lower that metal by about 40 meV per Sc atom), ferromagnetic fcc Ni and fcc Al.", "Our list of phases has no other structure of this formula, so none was compared."], "values": {"formation_energy_eV_per_atom": -0.346, "energy_above_hull_meV_per_atom": 100, "cohesive_energy_eV_per_atom": 4.49, "band_gap_eV": 0.0, "states_at_fermi_level_per_eV_per_atom": 0.78, "unenhanced_sommerfeld_coefficient_mJ_per_K2_per_mol_of_atoms": 1.84, "density_g_per_cm3": 4.22, "volume_Å3_per_atom": 18.24, "magnetic_order": "none", "dimensions_of_bonding": 3, "is_polar": false, "nearest_neighbours_Å": {"Sc–Ni": 2.48, "Sc–Al": 2.7}, "neighbours": {"Sc1": "6 Ni at 2.80 Å, 6 Sc at 3.20 Å and 2 Al at 3.37 Å", "Sc2": "2 Ni at 2.61 Å, 3 Al at 2.70 Å and 6 Sc at 3.16 Å", "Sc3": "4 Ni (1 at 2.48 and 3 at 2.87 Å), 7 Sc (3 at 3.16, 3 at 3.20 and 1 at 3.29 Å) and 3 Al at 3.16 Å", "Ni": "8 Sc at 2.48 to 2.87 Å and 3 Ni at 3.09 Å", "Al": "11 Sc (3 at 2.70, 6 at 3.16 and 2 at 3.37 Å)"}, "shortest_distances_of_other_pairs_Å": {"Ni–Al": 3.76}, "lowest_mixture_of_other_formulas": [{"formula": "Sc6Ni2Al", "space_group": "Immm", "share_of_atoms": 0.643, "formation_energy_eV_per_atom": -0.366, "structure_is_from": "Alexandria"}, {"formula": "Sc2Ni2Al", "space_group": "Immm", "share_of_atoms": 0.357, "formation_energy_eV_per_atom": -0.59, "structure_is_by_analogy": true}], "energy_above_that_mixture_meV_per_atom": 100}, "structure": {"cell": {"a": 4.679, "c": 13.471}, "sites": [["Sc", "2a", 0, 0, 0], ["Sc", "2c", "1/3", "2/3", 0.25], ["Sc", "4f", "1/3", "2/3", 0.628], ["Ni", "4f", "1/3", "2/3", 0.0559], ["Al", "2b", 0, 0, 0.25]], "relaxed_in": "r²SCAN", "before_relaxation": {"source": "a calculated one from the Alexandria database", "space_group": "P6_3/mmc", "cell": {"a": 4.687, "c": 13.622}, "sites": [["Sc", "2a", 0, 0, 0], ["Sc", "2c", "1/3", "2/3", 0.25], ["Sc", "4f", "1/3", "2/3", 0.6292], ["Ni", "4f", "1/3", "2/3", 0.0561], ["Al", "2b", 0, 0, 0.25]]}}, "notes_on_the_results": {"notes": ["No lower state came from starting with parallel or opposed spins."]}, "run_times": {"relaxation_and_ground_state": ["The learned potential PET-OMat, first guess at the structure, which DFT may not use (14 atoms): 8 s on 4 vCPUs (AMD EPYC).", "r²SCAN single point, 11 runs (14 atoms): from 17 s (192 k-points, light settings) to 51 s (484 k-points) on 4 vCPUs (Intel Xeon), summing to 6.3 min.", "r²SCAN single point (14 atoms, 192 k-points, spin-polarised, light settings): 17 s on 16 vCPUs (Intel Xeon).", "r²SCAN relaxation (14 atoms, 192 k-points, 5 steps): 22 s on 16 vCPUs (Intel Xeon).", "r²SCAN single point with band energies (14 atoms, 243 k-points, bands at 90 k-points): 11 s on 16 vCPUs (Intel Xeon).", "Together these used 39 vCPU-minutes."]}}